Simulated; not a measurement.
{"formula": "Sc6Sb5Te", "space_group": "C2/m", "property": "Mössbauer parameters", "of": {"nucleus": "121Sb"}, "method": {"name": "r²SCAN+rVV10", "program": "dft", "known_error": "In our tests its isomer shifts missed 16 measured ones by 0.5 mm/s on average, and its quadrupole couplings missed 83 measured ones of various elements, three of them Sb's, by 10% in the median."}, "notes": ["The parameters are for atoms at rest. Velocities are for the γ ray of 37.13 keV. The coupling is eQVzz, for the ground level's tabulated quadrupole moment Q of −543 mb (Stone, IAEA, INDC(NDS)-0833, 2021). A site's number counts its element's sites in the structure's order.", "The isomer shift is against InSb, from the density at the nucleus by a straight line that is fitted to the measured shifts of 16 sites. In our tests that line put InSb itself at +0.47 mm/s, and not at zero. How well it ranks similar crystals hasn't been tested.", "Spin–orbit coupling is left out, which can move the gradients at and beside Sb and Te. In our tests it moved some heavy elements' by next to nothing, and Bi's in Bi₂Se₃ by over half."], "caution": "Some of these results are doubtful; see the notes after them.", "structure": {"cell": {"a": 7.171, "b": 12.435, "c": 7.171, "beta": 109.44}, "sites": [["Sc", "4i", 0.2449, 0, 0.7521], ["Sc", "8j", 0.2457, 0.1696, 0.2463], ["Sb", "2a", 0, 0, 0], ["Sb", "4g", 0, 0.3355, 0], ["Sb", "4h", 0, 0.1671, 0.5], ["Te", "2d", 0, 0.5, 0.5]], "relaxed_in": "r²SCAN+rVV10", "starting_structure": "a calculated one from the Alexandria database"}, "values": {"sites": {"Sb1": {"isomer_shift_mm_per_s": 1.42, "quadrupole_coupling_mm_per_s": 1.02, "Vzz_1e21_V_per_m2": -2.33, "asymmetry": 0.17, "Vzz_axis": "towards a neighbouring Sc"}, "Sb2": {"isomer_shift_mm_per_s": 1.42, "quadrupole_coupling_mm_per_s": -0.43, "Vzz_1e21_V_per_m2": 0.98, "asymmetry": 0.18, "Vzz_axis": "towards a neighbouring Sc"}, "Sb3": {"isomer_shift_mm_per_s": 1.43, "quadrupole_coupling_mm_per_s": 0.08, "Vzz_1e21_V_per_m2": -0.192, "asymmetry": 0.67, "Vzz_axis": "at 47° to its shortest bond (to Sc)"}}, "mean_isomer_shift_mm_per_s": 1.42}, "ground_state": {"method": "r²SCAN+rVV10", "program": "dft", "energy_above_hull_meV_per_atom": 0, "magnetic_order": "none"}, "notes_on_the_results": {"notes": ["At Sb3, a coarser mesh of k-points changes the quadrupole coupling by 0.01 mm/s.", "By Löwdin's projections, Sb1's valence shell holds 1.60 s and 4.10 p electrons, of which the p orbital along the axis of Vzz holds 1.37 electrons, and the two across it 1.37 each on average; Sb2's valence shell holds 1.60 s and 4.10 p electrons, of which the p orbital along the axis of Vzz holds 1.37 electrons, and the two across it 1.37 each on average; Sb3's valence shell holds 1.60 s and 4.11 p electrons, of which the p orbital along the axis of Vzz holds 1.37 electrons, and the two across it 1.37 each on average. These counts move charge from anions to cations, so they compare only between sites with like neighbours, and to about 0.03 electron. In our tests an imbalance of under 0.2 electron followed the gradient poorly. In a few test crystals an s electron was worth about −19 mm/s of shift, and a p electron +1."]}, "run_times": {"this_property": ["r²SCAN+rVV10 single point with electric field gradients, 2 runs (12 atoms): 15 s (288 k-points) and 27 s (600 k-points) on 16 vCPUs (AMD EPYC).", "r²SCAN+rVV10 single point (12 atoms, 288 k-points): 21 s on 16 vCPUs (AMD EPYC).", "Together these used 17 vCPU-minutes."]}}